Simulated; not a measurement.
{"formula": "FeGaTeO6", "space_group": "P-31c", "property": "orbital make-up of the electronic states", "method": {"name": "r²SCAN+U (U = 2.5 eV on Fe), with Löwdin's projections of the states", "program": "our DFT code", "known_error": "In our tests on eleven compounds of Cr to Ni, VASP's U, which acts on other orbitals than our DFT code's, gave the d states 1 to 9 points more of the valence edge, in one made the lowest empty state another band's, and moved the d states' centre up by up to 0.4 eV and the anion's p down by up to 0.6 in the five where those were compared, while another choice of orbitals often changes a share by 10 to 60% of itself."}, "notes": ["Our DFT code projects the states on free atoms' orbitals, made orthogonal by Löwdin's method, and our own script averages over energy, so counts and shares are approximate.", "A shell's centre is the mean energy of the middle 80% of its filled states, over all its element's atoms, and its marks are the means around their 10% and 90% points. Its count includes its share of the bonds, so a formally empty shell has one too.", "What a shell has below the lowest energy that is counted, as in the 2s bands of N, O and F, is left out, so its count can be short.", "Energies are from the valence-band top, and states are counted down to −12 eV, or −17 for Ga 4s and Te 5s. A shell may have gaps between its marks, so its centre is a mean and needn't be a level. Weight in a distant band can pull a mark far out, and the centre too.", "The U lowers the filled states of the shell that it acts on and raises the empty ones, so these figures depend on its size.", "The shares of the highest filled and the lowest empty state are means over any states that are degenerate with them. Those within 0.3 eV can differ, since a flatter band nearby can outweigh that state.", "The rest of the states lies in shells that aren't named, such as most elements' outer s, or in no orbital, as between the atoms. Most metals' empty p shells aren't projected on, so their neighbours' counts and shares take in part of that weight.", "These states are calculated without spin–orbit coupling, which would split Te 5p.", "The remaining notes are on the crystal's structure and ground state.", "In our tests on oxides, the gap in r²SCAN with a U missed measured ones by 0.5 eV on average, and was about as often too wide as too narrow.", "r²SCAN+U can choose the wrong magnetic order, or give one to a crystal that really has none."], "values": {"filled_shells": {"Fe 3d": {"electrons_per_atom": 5.6, "centre_eV": -5.94, "lower_mark_eV": -7.1, "upper_mark_eV": -2.1}, "Ga 4s": {"electrons_per_atom": 0.5, "centre_eV": -5.86, "lower_mark_eV": -7.9, "upper_mark_eV": -4.5}, "Ga 4p": {"electrons_per_atom": 0.7, "centre_eV": -3.85, "lower_mark_eV": -6.1, "upper_mark_eV": -2.0}, "Te 5s": {"electrons_per_atom": 0.7, "centre_eV": -9.55, "lower_mark_eV": -9.8, "upper_mark_eV": -7.7}, "Te 5p": {"electrons_per_atom": 1.2, "centre_eV": -5.31, "lower_mark_eV": -6.7, "upper_mark_eV": -3.1}, "O 2p": {"electrons_per_atom": 5.0, "centre_eV": -2.58, "lower_mark_eV": -6.1, "upper_mark_eV": -0.4}}, "shares_within_0.3_eV_of_the_valence_band_top_percent": {"O 2p": 96, "Fe 3d": 3, "the rest": 1}, "shares_within_0.3_eV_of_the_conduction_band_bottom_percent": {"Fe 3d": 89, "O 2p": 8, "Te 5s": 1, "the rest": 1}, "shares_of_the_highest_filled_state_percent": {"O 2p": 97, "Fe 3d": 2, "the rest": 1}, "shares_of_the_lowest_empty_state_percent": {"Fe 3d": 86, "O 2p": 8, "Te 5s": 4, "the rest": 2}}, "structure": {"cell": {"a": 5.005, "c": 8.782}, "sites": [["Fe", "2b", 0, 0, 0], ["Ga", "2c", "1/3", "2/3", 0.25], ["Te", "2d", "2/3", "1/3", 0.25], ["O", "12i", 0.0073, 0.3476, 0.6303]], "relaxed_in": "r²SCAN+U (U = 2.5 eV on Fe)", "starting_structure": "a calculated one from the Alexandria database"}, "ground_state": {"method": "r²SCAN+U", "program": "our DFT code", "energy_above_hull_meV_per_atom": 71, "magnetic_order": "antiferromagnetic"}, "run_times": {"this_property": ["Our DFT code, r²SCAN+U single point with density of states (18 atoms, 108 k-points, 1,183-point k-mesh for the density of states, spin-polarised): 47 s on 16 vCPUs (AMD EPYC)."]}}